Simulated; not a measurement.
{"formula": "YCoAs2", "space_group": "P4/nmm", "property": "electric field gradients and quadrupole couplings", "method": {"name": "r²SCAN", "program": "dft", "known_error": "In our tests on 74 crystals, none a known magnet or with a U, 83 quadrupole couplings lay typically 10% from the measured ones, but small ones can be far off, and in four salts with nearly degenerate d orbitals Fe's Mössbauer splittings were mostly 1.6 to 3 times too large."}, "notes": ["The gradients are those of the magnetic state, whose order, uneven filling of the orbitals or slight distortion can give a site a gradient or an asymmetry that the structure's symmetry forbids. An NQR line leaves out the hyperfine field of that order, which would split it.", "The remaining notes are on the crystal's structure and ground state.", "r²SCAN puts the magnetic metals Cr, Fe and Co too low in energy beside many of their compounds, so one that has been made can seem unstable, most of all where that element is among its competing phases.", "r²SCAN can give a metal moments that are too large, or that the real one lacks, and can choose the wrong order."], "caution": "Some of these results are doubtful; see the notes after them.", "structure": {"origin_choice": 2, "cell": {"a": 3.935, "c": 9.383}, "sites": [["Y", "2c", 0.25, 0.25, 0.26], ["Co", "2a", 0.75, 0.25, 0], ["As", "2b", 0.75, 0.25, 0.5], ["As", "2c", 0.25, 0.25, 0.8671]], "relaxed_in": "r²SCAN", "starting_structure": "a calculated one from the Alexandria database"}, "values": {"sites": null}, "ground_state": {"method": "r²SCAN", "program": "dft", "energy_above_hull_meV_per_atom": 130, "magnetic_order": "antiferromagnetic", "kind_of_order_is_decided_in_this_method": false}, "notes_on_the_results": {"notes": ["The gradients are for atoms at rest. Vzz is the tensor's principal value of largest size, in 10²¹ V/m², and η its asymmetry. C_Q is the size of eQVzz/h, for ⁷⁵As, which has spin 3/2 and Q = +311 mb (Stone, IAEA, INDC(NDS)-0833, 2021). A site's number counts its element's sites in the structure's order. None is given as a value, since a gradient at As didn't settle.", "At As1, Vzz = −26.4 along c and η = 0, so ⁷⁵As has C_Q = 198 MHz and its NQR line at 99.1 MHz.", "The gradient at As2 didn't settle, since its Vzz of about +0.35 changes by 0.12 on a coarser mesh of k-points.", "By Löwdin's projections, As1's p orbital along the axis of Vzz holds 1.43 electrons, and the two across it 1.03 each on average. These counts move charge from anions to cations, so they compare only between sites with like neighbours, and to about 0.03 electron. In our tests such counts followed large changes of a gradient, but not always those of about 10%.", "Vzz at other sites: Y −3.14, Co −1.35.", "At another element's site that isn't called unsure, a coarser mesh of k-points may change the gradient by up to a quarter, or by 0.04 × 10²¹ V/m² where it is small.", "The remaining notes are on the crystal's structure and ground state.", "The magnetic order is undecided, since the lowest states are too close to rank with confidence."]}, "run_times": {"this_property": ["r²SCAN single point with electric field gradients, 2 runs (16 atoms, spin-polarised): 22 s (324 k-points) and 41 s (676 k-points) on 16 vCPUs (Intel Xeon).", "r²SCAN single point (16 atoms, 392 k-points, spin-polarised): 24 s on 16 vCPUs (AMD EPYC).", "Together these used 23 vCPU-minutes."]}}